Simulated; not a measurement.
{"series": "Core levels after adsorption of the compounds MCl5 on bare NiSi(010), in the setting Pnma, whose b is the shortest axis", "what_changes": "the central atom M", "about": "These values are gathered from the members' own records, and the series may have further members that aren't given here. A pair of members is compared in the methods that have both. The methods disagree on it if two put it in opposite orders, each by more than any stated margin, and it's otherwise too close to tell if one is within that margin. Signs are counted likewise. A percentage is null where the mean size is within the margin. Agreement between methods doesn't show that they're right.", "quantities": [{"quantity": "Cl 2p3/2 binding energy from the Fermi level, in eV", "methods_and_checks": ["Plane-wave PAW DFT in VASP 6.6.1, as the difference of total energies with and without a core hole, corrected on a surface for the hole's periodic images. Each functional takes the same structure, which r²SCAN+rVV10 in our DFT code relaxed, mostly from a learned potential's proposal. Each element's binding energies are tied to one measured line, so the functionals' agreement on their size shows little, and it's their changes between members that test them. The runs have a frozen core, and on our test molecules r²SCAN's 2p shifts of Al, Si, P and S were on average 6 to 7% larger than all-electron PySCF's, by up to 0.6 eV, and some metals' were off by as large a share or more. A small shift whose initial- and final-state parts nearly cancel can be off by a larger one. A member with unlike atoms of an element gives the sort that its note names. Unless the quantity names an element, that atom can be of another element from one member to the next, as the one that binds comes first. Outside metals each face has its own zero, its vacuum level, so a change of binding energy between faces includes that of their potentials, and spectra wouldn't show it as it stands. Members can differ in their site and coverage, and their own records have the known errors."], "members": [{"member": "MoCl5", "note": "2p3/2 of Cl in MoCl5, bonded to Mo, and to 2 Ni of the surface; its own record has a doubt; its sort is unchecked against measurements", "r²SCAN": 198.16, "RPBE": 198.24, "PBEsol": 198.31}, {"member": "TaCl5", "note": "2p3/2 of Cl in TaCl5, bonded to Ta, and to Si of the surface; its sort is unchecked against measurements", "r²SCAN": 199.41, "RPBE": 199.39, "PBEsol": 199.43}, {"member": "WCl5", "note": "2p3/2 of Cl in WCl5, bonded to W, and to Si of the surface; its sort is unchecked against measurements", "r²SCAN": 199.13, "RPBE": 199.14, "PBEsol": 199.17}], "agreement": {"margin": 0.1, "all methods": {"on_each_member's_sign": {"agree": 3, "disagree": 0}, "on_each_pair's_order": {"agree": 3, "disagree": 0}}, "RPBE against r²SCAN": {"on_each_member's_sign": {"agree": 3, "disagree": 0}, "on_each_pair's_order": {"agree": 3, "disagree": 0}, "mean_difference": 0.0233, "mean_absolute_difference_as_percent_of_the_mean_size": 0.0, "mean_absolute_difference_in_changes_between_members_as_percent_of_their_mean_size": 8.0}, "PBEsol against r²SCAN": {"on_each_member's_sign": {"agree": 3, "disagree": 0}, "on_each_pair's_order": {"agree": 3, "disagree": 0}, "mean_difference": 0.07, "mean_absolute_difference_as_percent_of_the_mean_size": 0.0, "mean_absolute_difference_in_changes_between_members_as_percent_of_their_mean_size": 10.4}}}, {"quantity": "shift from the substrate's own line, of a surface atom that the species has changed, in eV", "methods_and_checks": ["Plane-wave PAW DFT in VASP 6.6.1, as the difference of total energies with and without a core hole, corrected on a surface for the hole's periodic images. Each functional takes the same structure, which r²SCAN+rVV10 in our DFT code relaxed, mostly from a learned potential's proposal. Each element's binding energies are tied to one measured line, so the functionals' agreement on their size shows little, and it's their changes between members that test them. The runs have a frozen core, and on our test molecules r²SCAN's 2p shifts of Al, Si, P and S were on average 6 to 7% larger than all-electron PySCF's, by up to 0.6 eV, and some metals' were off by as large a share or more. A small shift whose initial- and final-state parts nearly cancel can be off by a larger one. A member with unlike atoms of an element gives the sort that its note names. Unless the quantity names an element, that atom can be of another element from one member to the next, as the one that binds comes first. Outside metals each face has its own zero, its vacuum level, so a change of binding energy between faces includes that of their potentials, and spectra wouldn't show it as it stands. Members can differ in their site and coverage, and their own records have the known errors."], "members": [{"member": "MoCl5", "note": "2p3/2 of surface Si bonded to 4 Ni and Si, and to Cl and Mo of the species; its own record has a doubt; its sort is unchecked against measurements", "r²SCAN": 0.47, "RPBE": 0.41, "PBEsol": 0.41}, {"member": "TaCl5", "note": "2p3/2 of surface Ni bonded to 4 Si, and to Cl and Ta of the species; its sort is unchecked against measurements", "r²SCAN": -0.57, "RPBE": -0.56, "PBEsol": -0.55}, {"member": "WCl5", "note": "2p3/2 of surface Ni bonded to 4 Si, and to Cl and W of the species; its sort is unchecked against measurements", "r²SCAN": -0.81, "RPBE": -0.77, "PBEsol": -0.75}], "agreement": {"margin": 0.1, "all methods": {"on_each_member's_sign": {"agree": 3, "disagree": 0}, "on_each_pair's_order": {"agree": 3, "disagree": 0}}, "RPBE against r²SCAN": {"on_each_member's_sign": {"agree": 3, "disagree": 0}, "on_each_pair's_order": {"agree": 3, "disagree": 0}, "mean_difference": -0.00333, "mean_absolute_difference_as_percent_of_the_mean_size": 5.9, "mean_absolute_difference_in_changes_between_members_as_percent_of_their_mean_size": 7.8}, "PBEsol against r²SCAN": {"on_each_member's_sign": {"agree": 3, "disagree": 0}, "on_each_pair's_order": {"agree": 3, "disagree": 0}, "mean_difference": 0.00667, "mean_absolute_difference_as_percent_of_the_mean_size": 7.6, "mean_absolute_difference_in_changes_between_members_as_percent_of_their_mean_size": 9.4}}}]}